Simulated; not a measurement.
{"material": "amorphous Si₀.₉Al₀.₁O₁.₉₅ on GaN", "family": "amorphous insulators on GaN and silicon carbide", "design": {"channel": "GaN", "host": "Si", "guest": "Al", "share": 0.1, "nitrogen": 0}, "what": "one periodic stack of amorphous Si₀.₉Al₀.₁O₁.₉₅ and GaN(0001), with two interfaces", "formula": "Al4Ga120H18N120O89Si37", "method": "Quenched from the melt with the learned potential PET-MAD, and partly relaxed in r²SCAN with the channel's inner planes held. The barriers use this stack's line-up, HSE06 edges for the channel, and dielectric-dependent PBE0 edges for the vibrating glass. The channel is two mirrored halves, whose backs are capped with hydrogen and face each other across a gap.", "check_against_measurements": {"summary": "Barriers for holes were compared with 18 photoemission values from three groups, mostly of simple oxides on GaN. A change of insulator within one group's values was 0.63 eV off, against 1.03 eV for predicting no change, but among the metal oxides alone it was hardly better than predicting no change. Barriers for electrons failed the same check (1.6 eV off, no better than no change), and oxynitrides, the interface's own dipole and the other properties are unchecked.", "properties": {"barrier for holes": {"bar": "missed, with an error in a change of 0.63 eV, where 0.5 was allowed and predicting no change gives 1.03", "least_change_taken_as_resolved": "0.65 eV"}}, "failed": {"barrier for electrons": "an error in a change of 1.63 eV, against a bar of 0.50 and 1.60 for predicting no change"}}, "caveats": ["The hybrid's gaps of these glasses can miss those of real films by about 2 eV either way. Silica's is 9.9 eV against a measured 8.9 (Afanas'ev and Stesmans, 2000), and MgO's barriers on GaN are 2.3 eV for holes and 0.1 for electrons, against a measured 1.2 and 2.8 (Supardan and colleagues, 2019)."], "caution": "Some of these results are doubtful; see the notes after them.", "against_photoemission": "This very pair wasn't compared. In the check's SiO₂ on GaN, the barrier for holes is within 0.1 eV of the median of 2 series of measurements (whose values span 1.2 eV). This design may miss by another amount.", "quench_ps": 13.8, "barriers_ev": {"electrons": 4.505, "holes": 1.656}, "r2scan_gap_at_one_k_point_ev": 1.27, "largest_force_left_ev_angstrom": 0.063, "structure_from_learned_potential": {"lattice_angstrom": [[9.567, 5.524, 0.0], [-9.567, 5.524, 0.0], [0.0, 0.0, 47.395]], "sites_fractional": [["Ga", 0.9938, 0.4971, 0.5917], ["Ga", 0.1663, 0.8359, 0.5867], ["Ga", 0.0064, 0.9998, 0.5912], ["Ga", 0.1725, 0.3409, 0.5906], ["Ga", 0.3395, 0.6838, 0.5951], ["Ga", 0.3352, 0.172, 0.592], ["Ga", 0.4996, 0.5171, 0.592], ["Ga", 0.6657, 0.8446, 0.5926], ["Ga", 0.5072, 0.9926, 0.5904], ["Ga", 0.6576, 0.3304, 0.59], ["Ga", 0.8296, 0.6623, 0.5886], ["Ga", 0.8311, 0.1699, 0.5955], ["N", 0.1649, 0.6664, 0.5802], ["N", 0.3377, 0.001, 0.5793], ["N", 0.1695, 0.169, 0.5782], ["N", 0.335, 0.5156, 0.5781], ["N", 0.4989, 0.8295, 0.5755], ["N", 0.4986, 0.3452, 0.5789], ["N", 0.6726, 0.6794, 0.5776], ["N", 0.8393, 0.0069, 0.5803], ["N", 0.6641, 0.1672, 0.5787], ["N", 0.8267, 0.4944, 0.5769], ["N", 0.9975, 0.8277, 0.5766], ["N", 1.0, 0.3339, 0.5794], ["Ga", 0.1675, 0.6651, 0.5374], ["Ga", 0.3352, 0.0012, 0.5369], ["Ga", 0.1672, 0.1672, 0.5371], ["Ga", 0.3342, 0.5032, 0.5373], ["Ga", 0.4994, 0.8315, 0.5358], ["Ga", 0.4999, 0.3358, 0.5373], ["Ga", 0.6668, 0.6687, 0.5368], ["Ga", 0.8336, 0.0009, 0.5382], ["Ga", 0.6672, 0.1667, 0.5372], ["Ga", 0.8326, 0.499, 0.5362], ["Ga", 0.9989, 0.8327, 0.5357], ["Ga", 0.9996, 0.3325, 0.5378], ["N", 0.0, 0.5, 0.5237], ["N", 0.1667, 0.8333, 0.5237], ["N", 0.0, 0.0, 0.5237], ["N", 0.1667, 0.3333, 0.5237], ["N", 0.3333, 0.6667, 0.5237], ["N", 0.3333, 0.1667, 0.5237], ["N", 0.5, 0.5, 0.5237], ["N", 0.6667, 0.8333, 0.5237], ["N", 0.5, 0.0, 0.5237], ["N", 0.6667, 0.3333, 0.5237], ["N", 0.8333, 0.6667, 0.5237], ["N", 0.8333, 0.1667, 0.5237], ["Ga", 0.0, 0.5, 0.4824], ["Ga", 0.1667, 0.8333, 0.4824], ["Ga", 0.0, 0.0, 0.4824], ["Ga", 0.1667, 0.3333, 0.4824], ["Ga", 0.3333, 0.6667, 0.4824], ["Ga", 0.3333, 0.1667, 0.4824], ["Ga", 0.5, 0.5, 0.4824], ["Ga", 0.6667, 0.8333, 0.4824], ["Ga", 0.5, 0.0, 0.4824], ["Ga", 0.6667, 0.3333, 0.4824], ["Ga", 0.8333, 0.6667, 0.4824], ["Ga", 0.8333, 0.1667, 0.4824], ["N", 0.1667, 0.6667, 0.4689], ["N", 0.3333, 1.0, 0.4689], ["N", 0.1667, 0.1667, 0.4689], ["N", 0.3333, 0.5, 0.4689], ["N", 0.5, 0.8333, 0.4689], ["N", 0.5, 0.3333, 0.4689], ["N", 0.6667, 0.6667, 0.4689], ["N", 0.8333, 1.0, 0.4689], ["N", 0.6667, 0.1667, 0.4689], ["N", 0.8333, 0.5, 0.4689], ["N", 0.0, 0.8333, 0.4689], ["N", 1.0, 0.3333, 0.4689], ["Ga", 0.1667, 0.6667, 0.4276], ["Ga", 0.3333, 1.0, 0.4276], ["Ga", 0.1667, 0.1667, 0.4276], ["Ga", 0.3333, 0.5, 0.4276], ["Ga", 0.5, 0.8333, 0.4276], ["Ga", 0.5, 0.3333, 0.4276], ["Ga", 0.6667, 0.6667, 0.4276], ["Ga", 0.8333, 1.0, 0.4276], ["Ga", 0.6667, 0.1667, 0.4276], ["Ga", 0.8333, 0.5, 0.4276], ["Ga", 0.0, 0.8333, 0.4276], ["Ga", 1.0, 0.3333, 0.4276], ["N", 0.0, 0.5, 0.4141], ["N", 0.1667, 0.8333, 0.4141], ["N", 0.0, 0.0, 0.4141], ["N", 0.1667, 0.3333, 0.4141], ["N", 0.3333, 0.6667, 0.4141], ["N", 0.3333, 0.1667, 0.4141], ["N", 0.5, 0.5, 0.4141], ["N", 0.6667, 0.8333, 0.4141], ["N", 0.5, 0.0, 0.4141], ["N", 0.6667, 0.3333, 0.4141], ["N", 0.8333, 0.6667, 0.4141], ["N", 0.8333, 0.1667, 0.4141], ["Ga", 0.0, 0.5, 0.3728], ["Ga", 0.1667, 0.8333, 0.3728], ["Ga", 0.0, 0.0, 0.3728], ["Ga", 0.1667, 0.3333, 0.3728], ["Ga", 0.3333, 0.6667, 0.3728], ["Ga", 0.3333, 0.1667, 0.3728], ["Ga", 0.5, 0.5, 0.3728], ["Ga", 0.6667, 0.8333, 0.3728], ["Ga", 0.5, 0.0, 0.3728], ["Ga", 0.6667, 0.3333, 0.3728], ["Ga", 0.8333, 0.6667, 0.3728], ["Ga", 0.8333, 0.1667, 0.3728], ["N", 0.1667, 0.6667, 0.3593], ["N", 0.3333, 1.0, 0.3593], ["N", 0.1667, 0.1667, 0.3593], ["N", 0.3333, 0.5, 0.3593], ["N", 0.5, 0.8333, 0.3593], ["N", 0.5, 0.3333, 0.3593], ["N", 0.6667, 0.6667, 0.3593], ["N", 0.8333, 1.0, 0.3593], ["N", 0.6667, 0.1667, 0.3593], ["N", 0.8333, 0.5, 0.3593], ["N", 0.0, 0.8333, 0.3593], ["N", 1.0, 0.3333, 0.3593], ["H", 0.3333, 1.0, 0.3378], ["H", 0.1667, 0.1667, 0.3378], ["H", 0.3333, 0.5, 0.3378], ["H", 0.5, 0.8333, 0.3378], ["H", 0.6667, 0.6667, 0.3378], ["H", 0.6667, 0.1667, 0.3378], ["H", 0.8333, 0.5, 0.3378], ["H", 0.0, 0.8333, 0.3378], ["H", 1.0, 0.3333, 0.3378], ["Ga", 0.0063, 0.5042, 0.9968], ["Ga", 0.1651, 0.8369, 0.999], ["Ga", 0.9954, 0.9944, 0.0021], ["Ga", 0.1708, 0.3384, 0.0023], ["Ga", 0.3367, 0.6719, 0.999], ["Ga", 0.3395, 0.1663, 0.9999], ["Ga", 0.5022, 0.5007, 0.9998], ["Ga", 0.6662, 0.8286, 0.002], ["Ga", 0.5058, 0.0039, 0.9993], ["Ga", 0.6675, 0.3361, 0.9994], ["Ga", 0.8325, 0.6626, 0.0012], ["Ga", 0.8336, 0.1674, 0.0018], ["N", 0.169, 0.6714, 0.0123], ["N", 0.3363, 0.9974, 0.0133], ["N", 0.1664, 0.1657, 0.0105], ["N", 0.3338, 0.5024, 0.0139], ["N", 0.5028, 0.8383, 0.0135], ["N", 0.5003, 0.3349, 0.0142], ["N", 0.6673, 0.6626, 0.0149], ["N", 0.8342, 0.9995, 0.0143], ["N", 0.6672, 0.1687, 0.0139], ["N", 0.838, 0.4965, 0.0129], ["N", 0.9985, 0.8338, 0.015], ["N", 0.0034, 0.3355, 0.0128], ["Ga", 0.1668, 0.6673, 0.0537], ["Ga", 0.3338, 0.9987, 0.0544], ["Ga", 0.1673, 0.1665, 0.0547], ["Ga", 0.3345, 0.5014, 0.055], ["Ga", 0.4998, 0.8344, 0.0546], ["Ga", 0.5008, 0.3342, 0.0547], ["Ga", 0.6668, 0.6655, 0.0553], ["Ga", 0.8332, 0.9996, 0.0554], ["Ga", 0.6657, 0.1669, 0.0548], ["Ga", 0.8342, 0.4988, 0.0542], ["Ga", 0.9999, 0.8327, 0.0554], ["Ga", 0.0003, 0.3348, 0.0546], ["N", 0.0, 0.5, 0.0683], ["N", 0.1667, 0.8333, 0.0683], ["N", 0.0, 0.0, 0.0683], ["N", 0.1667, 0.3333, 0.0683], ["N", 0.3333, 0.6667, 0.0683], ["N", 0.3333, 0.1667, 0.0683], ["N", 0.5, 0.5, 0.0683], ["N", 0.6667, 0.8333, 0.0683], ["N", 0.5, 0.0, 0.0683], ["N", 0.6667, 0.3333, 0.0683], ["N", 0.8333, 0.6667, 0.0683], ["N", 0.8333, 0.1667, 0.0683], ["Ga", 0.0, 0.5, 0.1096], ["Ga", 0.1667, 0.8333, 0.1096], ["Ga", 0.0, 0.0, 0.1096], ["Ga", 0.1667, 0.3333, 0.1096], ["Ga", 0.3333, 0.6667, 0.1096], ["Ga", 0.3333, 0.1667, 0.1096], ["Ga", 0.5, 0.5, 0.1096], ["Ga", 0.6667, 0.8333, 0.1096], ["Ga", 0.5, 0.0, 0.1096], ["Ga", 0.6667, 0.3333, 0.1096], ["Ga", 0.8333, 0.6667, 0.1096], ["Ga", 0.8333, 0.1667, 0.1096], ["N", 0.1667, 0.6667, 0.1231], ["N", 0.3333, 1.0, 0.1231], ["N", 0.1667, 0.1667, 0.1231], ["N", 0.3333, 0.5, 0.1231], ["N", 0.5, 0.8333, 0.1231], ["N", 0.5, 0.3333, 0.1231], ["N", 0.6667, 0.6667, 0.1231], ["N", 0.8333, 1.0, 0.1231], ["N", 0.6667, 0.1667, 0.1231], ["N", 0.8333, 0.5, 0.1231], ["N", 0.0, 0.8333, 0.1231], ["N", 1.0, 0.3333, 0.1231], ["Ga", 0.1667, 0.6667, 0.1644], ["Ga", 0.3333, 1.0, 0.1644], ["Ga", 0.1667, 0.1667, 0.1644], ["Ga", 0.3333, 0.5, 0.1644], ["Ga", 0.5, 0.8333, 0.1644], ["Ga", 0.5, 0.3333, 0.1644], ["Ga", 0.6667, 0.6667, 0.1644], ["Ga", 0.8333, 1.0, 0.1644], ["Ga", 0.6667, 0.1667, 0.1644], ["Ga", 0.8333, 0.5, 0.1644], ["Ga", 0.0, 0.8333, 0.1644], ["Ga", 1.0, 0.3333, 0.1644], ["N", 0.0, 0.5, 0.1779], ["N", 0.1667, 0.8333, 0.1779], ["N", 0.0, 0.0, 0.1779], ["N", 0.1667, 0.3333, 0.1779], ["N", 0.3333, 0.6667, 0.1779], ["N", 0.3333, 0.1667, 0.1779], ["N", 0.5, 0.5, 0.1779], ["N", 0.6667, 0.8333, 0.1779], ["N", 0.5, 0.0, 0.1779], ["N", 0.6667, 0.3333, 0.1779], ["N", 0.8333, 0.6667, 0.1779], ["N", 0.8333, 0.1667, 0.1779], ["Ga", 0.0, 0.5, 0.2192], ["Ga", 0.1667, 0.8333, 0.2192], ["Ga", 0.0, 0.0, 0.2192], ["Ga", 0.1667, 0.3333, 0.2192], ["Ga", 0.3333, 0.6667, 0.2192], ["Ga", 0.3333, 0.1667, 0.2192], ["Ga", 0.5, 0.5, 0.2192], ["Ga", 0.6667, 0.8333, 0.2192], ["Ga", 0.5, 0.0, 0.2192], ["Ga", 0.6667, 0.3333, 0.2192], ["Ga", 0.8333, 0.6667, 0.2192], ["Ga", 0.8333, 0.1667, 0.2192], ["N", 0.1667, 0.6667, 0.2327], ["N", 0.3333, 1.0, 0.2327], ["N", 0.1667, 0.1667, 0.2327], ["N", 0.3333, 0.5, 0.2327], ["N", 0.5, 0.8333, 0.2327], ["N", 0.5, 0.3333, 0.2327], ["N", 0.6667, 0.6667, 0.2327], ["N", 0.8333, 1.0, 0.2327], ["N", 0.6667, 0.1667, 0.2327], ["N", 0.8333, 0.5, 0.2327], ["N", 0.0, 0.8333, 0.2327], ["N", 1.0, 0.3333, 0.2327], ["H", 0.3333, 1.0, 0.2542], ["H", 0.1667, 0.1667, 0.2542], ["H", 0.3333, 0.5, 0.2542], ["H", 0.5, 0.8333, 0.2542], ["H", 0.6667, 0.6667, 0.2542], ["H", 0.6667, 0.1667, 0.2542], ["H", 0.8333, 0.5, 0.2542], ["H", 0.0, 0.8333, 0.2542], ["H", 1.0, 0.3333, 0.2542], ["O", 0.9385, 0.4968, 0.7456], ["O", 0.2739, 0.9675, 0.7566], ["Al", 0.4486, 0.957, 0.8597], ["Si", 0.2461, 0.4533, 0.7906], ["Si", 0.4981, 0.1983, 0.6499], ["O", 0.3777, 0.1705, 0.6284], ["Si", 0.8426, 0.2039, 0.7204], ["O", 0.6748, 0.3812, 0.7768], ["O", 0.9254, 0.5423, 0.7994], ["O", 0.0021, 0.3327, 0.9171], ["O", 0.8279, 0.1507, 0.9642], ["O", 0.2251, 0.2446, 0.672], ["Al", 0.9103, 0.8417, 0.7738], ["Si", 0.3382, 0.2587, 0.6955], ["O", 0.7246, 0.2404, 0.7278], ["O", 0.6284, 0.0843, 0.8515], ["O", 0.4756, 0.1879, 0.9149], ["O", 0.1212, 0.4422, 0.7713], ["Si", 0.3486, 0.531, 0.7071], ["O", 0.9684, 0.9799, 0.798], ["Si", 0.5081, 0.1871, 0.9479], ["O", 0.2434, 0.3732, 0.6255], ["O", 0.1687, 0.31, 0.8101], ["O", 0.547, 0.4462, 0.9021], ["Si", 0.7565, 0.8552, 0.938], ["O", 0.8611, 0.6617, 0.9639], ["Si", 0.2065, 0.3694, 0.6582], ["O", 0.0487, 0.952, 0.6258], ["O", 0.5943, 0.9119, 0.7343], ["O", 0.922, 0.9153, 0.9494], ["Si", 0.7487, 0.557, 0.6964], ["O", 0.7605, 0.8439, 0.762], ["Si", 0.2672, 0.1115, 0.8471], ["Si", 0.8692, 0.3375, 0.9047], ["O", 0.3646, 0.1466, 0.9633], ["O", 0.4712, 0.2587, 0.6788], ["O", 0.7867, 0.8224, 0.6435], ["O", 0.7213, 0.7315, 0.9154], ["Si", 0.2615, 0.2514, 0.7933], ["O", 0.4538, 0.6099, 0.914], ["O", 0.3398, 0.2299, 0.8723], ["Si", 0.7579, 0.445, 0.8053], ["O", 0.342, 0.6092, 0.8026], ["O", 0.0965, 0.0386, 0.8479], ["O", 0.9865, 0.765, 0.9156], ["O", 0.937, 0.0887, 0.6439], ["Si", 0.9753, 0.6332, 0.7703], ["Si", 0.1932, 0.0445, 0.7435], ["O", 0.8602, 0.6722, 0.7602], ["O", 0.1991, 0.5894, 0.9094], ["O", 0.8134, 0.482, 0.6758], ["O", 0.6515, 0.3301, 0.6331], ["O", 0.131, 0.8671, 0.9629], ["O", 0.37, 0.7955, 0.6291], ["O", 0.001, 0.3355, 0.7208], ["O", 0.8211, 0.2259, 0.6315], ["O", 0.1933, 0.1494, 0.7663], ["Si", 0.2335, 0.693, 0.8824], ["O", 0.6418, 0.3212, 0.9614], ["O", 0.4987, 0.6659, 0.712], ["O", 0.6015, 0.2945, 0.8681], ["O", 0.5519, 0.8641, 0.6763], ["Si", 0.3446, 0.7265, 0.8226], ["O", 0.3738, 0.6804, 0.9617], ["O", 0.3102, 0.5162, 0.6735], ["O", 0.2574, 0.6461, 0.8506], ["O", 0.8934, 0.4912, 0.9116], ["Si", 0.7487, 0.6451, 0.8491], ["Si", 0.709, 0.0909, 0.9408], ["O", 0.143, 0.691, 0.7597], ["O", 0.2713, 0.1202, 0.7149], ["O", 0.8816, 0.7078, 0.7038], ["Si", 0.5117, 0.9091, 0.6469], ["O", 0.2322, 0.5526, 0.7239], ["O", 0.3342, 0.0123, 0.85], ["O", 0.7765, 0.5973, 0.6283], ["O", 0.6585, 0.8043, 0.9649], ["O", 0.5101, 0.0573, 0.652], ["O", 0.7286, 0.2081, 0.918], ["O", 0.6713, 0.9973, 0.7891], ["O", 0.0031, 0.9511, 0.6815], ["O", 0.0531, 0.5112, 0.9599], ["O", 0.9517, 0.5085, 0.6284], ["O", 0.4845, 0.5035, 0.9622], ["O", 0.8527, 0.3124, 0.8711], ["Si", 0.7089, 0.2559, 0.854], ["O", 0.7235, 0.9711, 0.9238], ["Si", 0.9101, 0.8638, 0.7088], ["O", 0.5506, 0.0543, 0.9557], ["O", 0.3211, 0.1872, 0.816], ["Si", 0.9438, 0.9642, 0.8313], ["Si", 0.8076, 0.472, 0.6425], ["O", 0.6291, 0.9518, 0.6214], ["Si", 0.0806, 0.473, 0.7407], ["O", 0.3027, 0.8239, 0.8033], ["Al", 0.7385, 0.3862, 0.7439], ["Si", 0.9468, 0.637, 0.8945], ["Si", 0.6784, 0.656, 0.6449], ["Si", 0.6021, 0.8296, 0.707], ["O", 0.5411, 0.6127, 0.6267], ["O", 0.3706, 0.8428, 0.8875], ["O", 0.6153, 0.6437, 0.8651], ["O", 0.7643, 0.8631, 0.7041], ["Si", 0.9014, 0.203, 0.6575], ["O", 0.6468, 0.5843, 0.6751], ["O", 0.3556, 0.4063, 0.7778], ["O", 0.0611, 0.8112, 0.7886], ["O", 0.05, 0.3428, 0.662], ["O", 0.7444, 0.3127, 0.8228], ["O", 0.2312, 0.426, 0.9462], ["Si", 0.4863, 0.2912, 0.8895], ["Al", 0.6761, 0.9856, 0.8255], ["Si", 0.7176, 0.962, 0.7595], ["O", 0.0202, 0.9341, 0.7363], ["O", 0.8188, 0.1496, 0.687], ["Si", 0.2117, 0.8361, 0.7783], ["O", 0.6996, 0.531, 0.8238], ["O", 0.8457, 0.0968, 0.7432], ["Si", 0.5849, 0.6078, 0.8989], ["O", 0.8299, 0.0095, 0.84], ["O", 0.8206, 0.6003, 0.8733], ["O", 0.6689, 0.4585, 0.7214], ["O", 0.0871, 0.689, 0.8765], ["O", 0.8629, 0.7954, 0.8378], ["Si", 0.3956, 0.5619, 0.9461], ["Si", 0.9798, 0.7989, 0.9481], ["Si", 0.119, 0.4705, 0.9338], ["O", 0.3672, 0.395, 0.7138], ["O", 0.4949, 0.8505, 0.835], ["Si", 0.9483, 0.9525, 0.6503]]}, "structure_after_r2scan": {"lattice_angstrom": [[9.567, 5.524, 0.0], [-9.567, 5.524, 0.0], [0.0, 0.0, 47.395]], "sites_fractional": [["Ga", 0.9939, 0.4955, 0.5921], ["Ga", 0.1655, 0.8347, 0.5882], ["Ga", 0.0056, 0.9971, 0.5915], ["Ga", 0.1726, 0.3388, 0.5915], ["Ga", 0.3387, 0.6807, 0.5952], ["Ga", 0.3349, 0.1696, 0.5924], ["Ga", 0.4986, 0.5135, 0.5924], ["Ga", 0.6653, 0.8419, 0.593], ["Ga", 0.5064, 0.9901, 0.5911], ["Ga", 0.6573, 0.3278, 0.5905], ["Ga", 0.8288, 0.6595, 0.5891], ["Ga", 0.8312, 0.1676, 0.5961], ["N", 0.1643, 0.6653, 0.5804], ["N", 0.3371, 0.9988, 0.5794], ["N", 0.1691, 0.1669, 0.5786], ["N", 0.3348, 0.5128, 0.5783], ["N", 0.4987, 0.828, 0.5756], ["N", 0.4987, 0.3426, 0.579], ["N", 0.6719, 0.6768, 0.5779], ["N", 0.8391, 0.0048, 0.5804], ["N", 0.6642, 0.1648, 0.579], ["N", 0.8263, 0.4923, 0.5771], ["N", 0.9966, 0.8252, 0.5767], ["N", 0.0004, 0.3323, 0.5797], ["Ga", 0.1673, 0.6654, 0.5377], ["Ga", 0.335, 0.0007, 0.5372], ["Ga", 0.1671, 0.1671, 0.5374], ["Ga", 0.3341, 0.5029, 0.5376], ["Ga", 0.4994, 0.8316, 0.5361], ["Ga", 0.4999, 0.3356, 0.5375], ["Ga", 0.6669, 0.6687, 0.5371], ["Ga", 0.8336, 0.0008, 0.5384], ["Ga", 0.6671, 0.1663, 0.5375], ["Ga", 0.8326, 0.4988, 0.5365], ["Ga", 0.9989, 0.8323, 0.5359], ["Ga", 0.9998, 0.3323, 0.5381], ["N", 0.0, 0.5, 0.5237], ["N", 0.1667, 0.8333, 0.5237], ["N", 0.0, 0.0, 0.5237], ["N", 0.1667, 0.3333, 0.5237], ["N", 0.3333, 0.6667, 0.5237], ["N", 0.3333, 0.1667, 0.5237], ["N", 0.5, 0.5, 0.5237], ["N", 0.6667, 0.8333, 0.5237], ["N", 0.5, 0.0, 0.5237], ["N", 0.6667, 0.3333, 0.5237], ["N", 0.8333, 0.6667, 0.5237], ["N", 0.8333, 0.1667, 0.5237], ["Ga", 0.0, 0.5, 0.4824], ["Ga", 0.1667, 0.8333, 0.4824], ["Ga", 0.0, 0.0, 0.4824], ["Ga", 0.1667, 0.3333, 0.4824], ["Ga", 0.3333, 0.6667, 0.4824], ["Ga", 0.3333, 0.1667, 0.4824], ["Ga", 0.5, 0.5, 0.4824], ["Ga", 0.6667, 0.8333, 0.4824], ["Ga", 0.5, 0.0, 0.4824], ["Ga", 0.6667, 0.3333, 0.4824], ["Ga", 0.8333, 0.6667, 0.4824], ["Ga", 0.8333, 0.1667, 0.4824], ["N", 0.1667, 0.6667, 0.4689], ["N", 0.3333, 1.0, 0.4689], ["N", 0.1667, 0.1667, 0.4689], ["N", 0.3333, 0.5, 0.4689], ["N", 0.5, 0.8333, 0.4689], ["N", 0.5, 0.3333, 0.4689], ["N", 0.6667, 0.6667, 0.4689], ["N", 0.8333, 1.0, 0.4689], ["N", 0.6667, 0.1667, 0.4689], ["N", 0.8333, 0.5, 0.4689], ["N", 0.0, 0.8333, 0.4689], ["N", 1.0, 0.3333, 0.4689], ["Ga", 0.1667, 0.6667, 0.4276], ["Ga", 0.3333, 1.0, 0.4276], ["Ga", 0.1667, 0.1667, 0.4276], ["Ga", 0.3333, 0.5, 0.4276], ["Ga", 0.5, 0.8333, 0.4276], ["Ga", 0.5, 0.3333, 0.4276], ["Ga", 0.6667, 0.6667, 0.4276], ["Ga", 0.8333, 1.0, 0.4276], ["Ga", 0.6667, 0.1667, 0.4276], ["Ga", 0.8333, 0.5, 0.4276], ["Ga", 0.0, 0.8333, 0.4276], ["Ga", 1.0, 0.3333, 0.4276], ["N", 0.0, 0.5, 0.4141], ["N", 0.1667, 0.8333, 0.4141], ["N", 0.0, 0.0, 0.4141], ["N", 0.1667, 0.3333, 0.4141], ["N", 0.3333, 0.6667, 0.4141], ["N", 0.3333, 0.1667, 0.4141], ["N", 0.5, 0.5, 0.4141], ["N", 0.6667, 0.8333, 0.4141], ["N", 0.5, 0.0, 0.4141], ["N", 0.6667, 0.3333, 0.4141], ["N", 0.8333, 0.6667, 0.4141], ["N", 0.8333, 0.1667, 0.4141], ["Ga", 0.0, 0.5, 0.3728], ["Ga", 0.1667, 0.8333, 0.3728], ["Ga", 0.0, 0.0, 0.3728], ["Ga", 0.1667, 0.3333, 0.3728], ["Ga", 0.3333, 0.6667, 0.3728], ["Ga", 0.3333, 0.1667, 0.3728], ["Ga", 0.5, 0.5, 0.3728], ["Ga", 0.6667, 0.8333, 0.3728], ["Ga", 0.5, 0.0, 0.3728], ["Ga", 0.6667, 0.3333, 0.3728], ["Ga", 0.8333, 0.6667, 0.3728], ["Ga", 0.8333, 0.1667, 0.3728], ["N", 0.1667, 0.6667, 0.3593], ["N", 0.3333, 1.0, 0.3593], ["N", 0.1667, 0.1667, 0.3593], ["N", 0.3333, 0.5, 0.3593], ["N", 0.5, 0.8333, 0.3593], ["N", 0.5, 0.3333, 0.3593], ["N", 0.6667, 0.6667, 0.3593], ["N", 0.8333, 1.0, 0.3593], ["N", 0.6667, 0.1667, 0.3593], ["N", 0.8333, 0.5, 0.3593], ["N", 0.0, 0.8333, 0.3593], ["N", 1.0, 0.3333, 0.3593], ["H", 0.3333, 1.0, 0.3378], ["H", 0.1667, 0.1667, 0.3378], ["H", 0.3333, 0.5, 0.3378], ["H", 0.5, 0.8333, 0.3378], ["H", 0.6667, 0.6667, 0.3378], ["H", 0.6667, 0.1667, 0.3378], ["H", 0.8333, 0.5, 0.3378], ["H", 0.0, 0.8333, 0.3378], ["H", 1.0, 0.3333, 0.3378], ["Ga", 0.0027, 0.5025, 0.9974], ["Ga", 0.1623, 0.8362, 0.9985], ["Ga", 0.9966, 0.9962, 0.003], ["Ga", 0.1711, 0.3422, 0.9986], ["Ga", 0.3358, 0.6712, 0.9992], ["Ga", 0.3378, 0.1663, 0.0001], ["Ga", 0.5, 0.4997, 0.0005], ["Ga", 0.6658, 0.8281, 0.0019], ["Ga", 0.5036, 0.0025, 0.9995], ["Ga", 0.6652, 0.3344, 0.9992], ["Ga", 0.8306, 0.6618, 0.0015], ["Ga", 0.8315, 0.1656, 0.0015], ["N", 0.1672, 0.6707, 0.0121], ["N", 0.3337, 0.9959, 0.0133], ["N", 0.1665, 0.169, 0.0104], ["N", 0.3316, 0.5018, 0.014], ["N", 0.502, 0.8373, 0.0135], ["N", 0.4995, 0.3341, 0.0144], ["N", 0.6658, 0.6619, 0.0151], ["N", 0.8334, 0.9983, 0.0144], ["N", 0.6658, 0.1676, 0.014], ["N", 0.8352, 0.4952, 0.0132], ["N", 0.9973, 0.8334, 0.0151], ["N", 0.0024, 0.3338, 0.0122], ["Ga", 0.1667, 0.6674, 0.0536], ["Ga", 0.3334, 0.9984, 0.0543], ["Ga", 0.1675, 0.1682, 0.0542], ["Ga", 0.3333, 0.5005, 0.0547], ["Ga", 0.4996, 0.8342, 0.0546], ["Ga", 0.5008, 0.3341, 0.0547], ["Ga", 0.6665, 0.6654, 0.0553], ["Ga", 0.8329, 0.9995, 0.0554], ["Ga", 0.6656, 0.1669, 0.0547], ["Ga", 0.8337, 0.4985, 0.0542], ["Ga", 0.9998, 0.8326, 0.0555], ["Ga", 0.001, 0.3345, 0.054], ["N", 0.0, 0.5, 0.0683], ["N", 0.1667, 0.8333, 0.0683], ["N", 0.0, 0.0, 0.0683], ["N", 0.1667, 0.3333, 0.0683], ["N", 0.3333, 0.6667, 0.0683], ["N", 0.3333, 0.1667, 0.0683], ["N", 0.5, 0.5, 0.0683], ["N", 0.6667, 0.8333, 0.0683], ["N", 0.5, 0.0, 0.0683], ["N", 0.6667, 0.3333, 0.0683], ["N", 0.8333, 0.6667, 0.0683], ["N", 0.8333, 0.1667, 0.0683], ["Ga", 0.0, 0.5, 0.1096], ["Ga", 0.1667, 0.8333, 0.1096], ["Ga", 0.0, 0.0, 0.1096], ["Ga", 0.1667, 0.3333, 0.1096], ["Ga", 0.3333, 0.6667, 0.1096], ["Ga", 0.3333, 0.1667, 0.1096], ["Ga", 0.5, 0.5, 0.1096], ["Ga", 0.6667, 0.8333, 0.1096], ["Ga", 0.5, 0.0, 0.1096], ["Ga", 0.6667, 0.3333, 0.1096], ["Ga", 0.8333, 0.6667, 0.1096], ["Ga", 0.8333, 0.1667, 0.1096], ["N", 0.1667, 0.6667, 0.1231], ["N", 0.3333, 1.0, 0.1231], ["N", 0.1667, 0.1667, 0.1231], ["N", 0.3333, 0.5, 0.1231], ["N", 0.5, 0.8333, 0.1231], ["N", 0.5, 0.3333, 0.1231], ["N", 0.6667, 0.6667, 0.1231], ["N", 0.8333, 1.0, 0.1231], ["N", 0.6667, 0.1667, 0.1231], ["N", 0.8333, 0.5, 0.1231], ["N", 0.0, 0.8333, 0.1231], ["N", 1.0, 0.3333, 0.1231], ["Ga", 0.1667, 0.6667, 0.1644], ["Ga", 0.3333, 1.0, 0.1644], ["Ga", 0.1667, 0.1667, 0.1644], ["Ga", 0.3333, 0.5, 0.1644], ["Ga", 0.5, 0.8333, 0.1644], ["Ga", 0.5, 0.3333, 0.1644], ["Ga", 0.6667, 0.6667, 0.1644], ["Ga", 0.8333, 1.0, 0.1644], ["Ga", 0.6667, 0.1667, 0.1644], ["Ga", 0.8333, 0.5, 0.1644], ["Ga", 0.0, 0.8333, 0.1644], ["Ga", 1.0, 0.3333, 0.1644], ["N", 0.0, 0.5, 0.1779], ["N", 0.1667, 0.8333, 0.1779], ["N", 0.0, 0.0, 0.1779], ["N", 0.1667, 0.3333, 0.1779], ["N", 0.3333, 0.6667, 0.1779], ["N", 0.3333, 0.1667, 0.1779], ["N", 0.5, 0.5, 0.1779], ["N", 0.6667, 0.8333, 0.1779], ["N", 0.5, 0.0, 0.1779], ["N", 0.6667, 0.3333, 0.1779], ["N", 0.8333, 0.6667, 0.1779], ["N", 0.8333, 0.1667, 0.1779], ["Ga", 0.0, 0.5, 0.2192], ["Ga", 0.1667, 0.8333, 0.2192], ["Ga", 0.0, 0.0, 0.2192], ["Ga", 0.1667, 0.3333, 0.2192], ["Ga", 0.3333, 0.6667, 0.2192], ["Ga", 0.3333, 0.1667, 0.2192], ["Ga", 0.5, 0.5, 0.2192], ["Ga", 0.6667, 0.8333, 0.2192], ["Ga", 0.5, 0.0, 0.2192], ["Ga", 0.6667, 0.3333, 0.2192], ["Ga", 0.8333, 0.6667, 0.2192], ["Ga", 0.8333, 0.1667, 0.2192], ["N", 0.1667, 0.6667, 0.2327], ["N", 0.3333, 1.0, 0.2327], ["N", 0.1667, 0.1667, 0.2327], ["N", 0.3333, 0.5, 0.2327], ["N", 0.5, 0.8333, 0.2327], ["N", 0.5, 0.3333, 0.2327], ["N", 0.6667, 0.6667, 0.2327], ["N", 0.8333, 1.0, 0.2327], ["N", 0.6667, 0.1667, 0.2327], ["N", 0.8333, 0.5, 0.2327], ["N", 0.0, 0.8333, 0.2327], ["N", 1.0, 0.3333, 0.2327], ["H", 0.3333, 1.0, 0.2542], ["H", 0.1667, 0.1667, 0.2542], ["H", 0.3333, 0.5, 0.2542], ["H", 0.5, 0.8333, 0.2542], ["H", 0.6667, 0.6667, 0.2542], ["H", 0.6667, 0.1667, 0.2542], ["H", 0.8333, 0.5, 0.2542], ["H", 0.0, 0.8333, 0.2542], ["H", 1.0, 0.3333, 0.2542], ["O", 0.9151, 0.4774, 0.7489], ["O", 0.2664, 0.9344, 0.753], ["Al", 0.4365, 0.9337, 0.8598], ["Si", 0.2304, 0.4241, 0.7918], ["Si", 0.4955, 0.1911, 0.6502], ["O", 0.3766, 0.167, 0.6286], ["Si", 0.8433, 0.2053, 0.7213], ["O", 0.6553, 0.361, 0.7776], ["O", 0.9052, 0.5288, 0.8014], ["O", 0.991, 0.318, 0.9184], ["O", 0.8158, 0.1328, 0.9644], ["O", 0.2248, 0.2376, 0.6725], ["Al", 0.902, 0.8332, 0.7732], ["Si", 0.3364, 0.2493, 0.6963], ["O", 0.7146, 0.2281, 0.7274], ["O", 0.616, 0.0634, 0.8517], ["O", 0.4649, 0.1675, 0.9153], ["O", 0.1099, 0.427, 0.7734], ["Si", 0.3478, 0.5222, 0.7091], ["O", 0.9685, 0.9605, 0.7991], ["Si", 0.5007, 0.1766, 0.9482], ["O", 0.2442, 0.3728, 0.6264], ["O", 0.1482, 0.277, 0.8101], ["O", 0.5314, 0.4235, 0.9027], ["Si", 0.7422, 0.8397, 0.9373], ["O", 0.8524, 0.6557, 0.9642], ["Si", 0.2072, 0.3644, 0.6593], ["O", 0.0482, 0.9452, 0.6258], ["O", 0.5939, 0.9086, 0.7338], ["O", 0.9087, 0.9031, 0.947], ["Si", 0.7427, 0.5437, 0.6971], ["O", 0.7575, 0.8427, 0.7619], ["Si", 0.2516, 0.0843, 0.8482], ["Si", 0.8588, 0.3212, 0.9047], ["O", 0.3587, 0.1415, 0.9636], ["O", 0.4696, 0.25, 0.6793], ["O", 0.7863, 0.8142, 0.6436], ["O", 0.6993, 0.7099, 0.9159], ["Si", 0.2457, 0.222, 0.7941], ["O", 0.4312, 0.5811, 0.9144], ["O", 0.3252, 0.2034, 0.8733], ["Si", 0.7376, 0.4238, 0.8062], ["O", 0.3337, 0.575, 0.8057], ["O", 0.0808, 0.0109, 0.8497], ["O", 0.9735, 0.7487, 0.9153], ["O", 0.9371, 0.0807, 0.645], ["Si", 0.9543, 0.6154, 0.7719], ["Si", 0.1906, 0.022, 0.7427], ["O", 0.8441, 0.6612, 0.7618], ["O", 0.1887, 0.5721, 0.9104], ["O", 0.8083, 0.4703, 0.6762], ["O", 0.6494, 0.3228, 0.6332], ["O", 0.1201, 0.8607, 0.9625], ["O", 0.3689, 0.7898, 0.6292], ["O", 0.9973, 0.3436, 0.7221], ["O", 0.8209, 0.218, 0.6324], ["O", 0.1908, 0.1175, 0.7674], ["Si", 0.2227, 0.675, 0.8829], ["O", 0.6348, 0.3111, 0.9615], ["O", 0.4997, 0.6583, 0.7127], ["O", 0.5905, 0.2743, 0.8688], ["O", 0.5502, 0.8564, 0.6765], ["Si", 0.336, 0.7008, 0.8226], ["O", 0.3655, 0.6712, 0.9617], ["O", 0.3084, 0.5088, 0.6754], ["O", 0.2461, 0.6301, 0.8508], ["O", 0.881, 0.4741, 0.9113], ["Si", 0.7294, 0.6229, 0.8494], ["Si", 0.6975, 0.0759, 0.9409], ["O", 0.1255, 0.6564, 0.7571], ["O", 0.268, 0.1075, 0.7148], ["O", 0.8765, 0.6937, 0.7045], ["Si", 0.5102, 0.9017, 0.6473], ["O", 0.2359, 0.5433, 0.7272], ["O", 0.3184, 0.9842, 0.8504], ["O", 0.7751, 0.5894, 0.6287], ["O", 0.6502, 0.793, 0.9652], ["O", 0.5067, 0.0495, 0.6515], ["O", 0.7184, 0.1944, 0.9185], ["O", 0.6633, 0.9894, 0.7892], ["O", 0.0017, 0.9358, 0.6814], ["O", 0.0371, 0.5035, 0.96], ["O", 0.9501, 0.5013, 0.6288], ["O", 0.4715, 0.49, 0.963], ["O", 0.8416, 0.2919, 0.8712], ["Si", 0.6965, 0.2351, 0.8543], ["O", 0.7066, 0.9545, 0.9234], ["Si", 0.9063, 0.8505, 0.7086], ["O", 0.5419, 0.0437, 0.9566], ["O", 0.3064, 0.1625, 0.8175], ["Si", 0.9312, 0.9415, 0.8319], ["Si", 0.8058, 0.4637, 0.643], ["O", 0.6286, 0.945, 0.622], ["Si", 0.0791, 0.479, 0.7436], ["O", 0.2963, 0.7896, 0.8], ["Al", 0.7232, 0.3687, 0.7448], ["Si", 0.9343, 0.6204, 0.8944], ["Si", 0.6772, 0.6479, 0.6454], ["Si", 0.6012, 0.8219, 0.7073], ["O", 0.5399, 0.6043, 0.6272], ["O", 0.3619, 0.8228, 0.8883], ["O", 0.5962, 0.6209, 0.8658], ["O", 0.7633, 0.8547, 0.7038], ["Si", 0.9023, 0.1961, 0.6585], ["O", 0.6443, 0.5749, 0.6755], ["O", 0.3378, 0.3759, 0.7784], ["O", 0.0604, 0.7866, 0.7865], ["O", 0.0503, 0.3363, 0.6627], ["O", 0.7294, 0.2923, 0.8231], ["O", 0.2126, 0.413, 0.9512], ["Si", 0.4732, 0.269, 0.8898], ["Al", 0.6656, 0.969, 0.8253], ["Si", 0.7152, 0.9608, 0.7594], ["O", 0.0153, 0.9183, 0.7362], ["O", 0.8232, 0.1459, 0.6882], ["Si", 0.2066, 0.8048, 0.7752], ["O", 0.6753, 0.5043, 0.8251], ["O", 0.8459, 0.0979, 0.7442], ["Si", 0.5656, 0.5839, 0.8994], ["O", 0.8188, 0.9904, 0.8396], ["O", 0.8074, 0.5846, 0.8735], ["O", 0.6589, 0.4453, 0.7218], ["O", 0.0761, 0.67, 0.8771], ["O", 0.8411, 0.7717, 0.837], ["Si", 0.3823, 0.5479, 0.9472], ["Si", 0.9691, 0.7903, 0.9473], ["Si", 0.1037, 0.4577, 0.9351], ["O", 0.3665, 0.3847, 0.7148], ["O", 0.4846, 0.8296, 0.8346], ["Si", 0.9478, 0.9437, 0.6506]]}, "definitions": "The barrier for holes is the channel's valence edge less the insulator's, and that for electrons is the insulator's conduction edge less the channel's. By our own rule, the glass's valence edge passes over one filled level for every 20 anions, which in oxides usually puts it 0.2 to 0.7 eV under the highest, and with nitrogen can put it further. Its conduction edge passes over up to as many empty levels that are spread over fewer than ten atoms.", "notes_on_the_results": {"known_limit": "Against 12 measured cases on GaN and SiC, ten of this method's conduction edges were within about 0.8 eV, as often high as low. MgO's was about 3 eV too low, and that of an oxide of Al and Ti 1.5 eV too high. So a change in the barrier for electrons between insulators was no better than predicting none. "}, "run_times": ["r²SCAN and HSE06 on the channel's crystal (4 atoms): 11 s on 16 vCPUs (Intel Xeon).", "melt, quench and vibrations of the glass with PET-MAD, 6 runs (118 atoms): 2,426 to 2,746 s each on 4 vCPUs (AMD EPYC).", "r²SCAN relaxation of the glass in the DFT code, 6 runs (118 atoms): 82 to 181 s each on 16 vCPUs (AMD EPYC, Intel Xeon).", "levels of the glass in the DFT code, once with HSE06 and twice with dielectric-dependent PBE0, 6 runs (118 atoms): 219 to 574 s each on 16 vCPUs (AMD EPYC, Intel Xeon).", "melt and quench of the insulator on the channel with PET-MAD, 10 runs (298 atoms): 605 to 1,744 s each on 16 vCPUs (AMD EPYC, Intel Xeon).", "r²SCAN relaxation of the stack in the DFT code, 10 runs (388 atoms): 229 to 1,072 s each on 16 vCPUs (AMD EPYC, Intel Xeon)."]}